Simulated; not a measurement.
{"formula": "ZnBeTe2", "space_group": "Pmn2_1", "property": "lattice thermal conductivity", "of": {"temperature_K": 300}, "method": {"name": "the phonons' Boltzmann equation with three-phonon, four-phonon and isotope scattering, and wave-like tunnelling between branches, on forces from r²SCAN+rVV10", "program": "The DFT code, phono3py 4.13 and FourPhonon 1.3, with our own scripts for the force constants", "known_error": "In our test of r²SCAN near 300 K on 44 crystals that are bonded in three dimensions, it lay typically 13% above single crystals' measured values and 50% above polycrystals', and one in ten was off by a factor of 2."}, "notes": ["Zn and Be are ordered here on sites with like surroundings, over which a real sample may mix them at random. The conductivity is the ordered model's. Scattering by disorder is left out, so the disordered alloy's may be several times lower, above all where it mixes unlike masses.", "The conductivity is a mean over directions, for the perfect lattice as it is at 0 K, whether or not that survives to this temperature.", "The force constants were fitted to the forces in 178 randomly displaced supercells, with Born charges found by perturbation theory with r²SCAN.", "The strongest bonds set the cubic forces' share, which says little of a loosely held atom.", "The carriers' medians are weighted by the heat that each mode carries, and that of the free path needn't be the product of the other two. These medians follow whichever modes still carry the heat, so more scattering can raise them.", "Branches are counted from the lowest at each wavevector.", "The phonons' mesh has 1,155 wavevectors, and a listed mode's share of the heat is that of all its equivalent wavevectors together. The modes nearest Γ also stand for the longer waves that the mesh misses, so their shares, and those of the lowest frequencies, depend on the mesh.", "The grains' walls are taken to scatter every phonon. The values by axis within one grain have the bulk crystal's tunnelling.", "An element's sites are numbered in the order in which the structure lists them.", "Wavevectors q are in the reciprocal axes of the conventional cell.", "The values leave out spin–orbit coupling.", "The remaining notes are on the crystal's structure and ground state.", "The gap in r²SCAN+rVV10 is typically 20 to 30% too narrow, by our tests.", "With spin–orbit coupling a gap in r²SCAN+rVV10 is usually too narrow, so it needn't be nearer the real one than the gap without."], "values": {"conductivity_W_per_m_K": 18, "conductivity_by_axis_W_per_m_K": {"a": 20, "b": 17, "c": 17}, "isotopically_pure_conductivity_W_per_m_K": 19, "conductivity_in_100_nm_grains_W_per_m_K": 6.7, "conductivity_by_axis_within_one_100_nm_grain_W_per_m_K": {"a": 8.2, "b": 6.0, "c": 5.9}, "frequency_below_which_heat_is_carried_in_100_nm_grains_cm-1": {"50%": 67, "90%": 115}, "percent_of_heat_by_the_lowest_three_branches_in_100_nm_grains": 44, "lattice_thermal_diffusivity_mm2_per_s": 12, "isochoric_heat_capacity_MJ_per_m3_K": 1.49, "heat_carriers": {"median_free_path_nm": 320, "median_speed_km_per_s": 2.2, "median_lifetime_ps": 120, "percent_of_heat_capacity_that_carries_half_the_heat": 0.82}, "frequency_below_which_heat_is_carried_cm-1": {"50%": 36, "90%": 97}, "percent_of_heat_by_frequency_cm-1": {"0 to 20": 17, "20 to 40": 41, "40 to 60": 15, "60 to 80": 9, "80 to 100": 9, "100 to 120": 5, "over 120": 3}, "percent_of_heat_by_branch": {"1": 30, "2": 23, "3": 19, "4": 4, "5": 2, "6": 4, "7 to 24": 17}, "modes_that_carry_the_most_heat": [{"branch": 1, "at": "q = (1/15, 1/7, 1/11)", "equivalent_wavevectors": 8, "frequency_cm-1": 19, "speed_km_per_s": 2.2, "lifetime_ps": 520, "percent_of_heat": 2.8}, {"branch": 3, "at": "q = (0, 0, 1/11)", "equivalent_wavevectors": 2, "frequency_cm-1": 20, "speed_km_per_s": 3.9, "lifetime_ps": 500, "percent_of_heat": 2.7}, {"branch": 3, "at": "q = (0, 1/7, 0)", "equivalent_wavevectors": 2, "frequency_cm-1": 25, "speed_km_per_s": 4.3, "lifetime_ps": 330, "percent_of_heat": 2.5}, {"branch": 3, "at": "q = (1/15, 1/7, 0)", "equivalent_wavevectors": 4, "frequency_cm-1": 31, "speed_km_per_s": 3.9, "lifetime_ps": 220, "percent_of_heat": 2.1}, {"branch": 1, "at": "q = (0, 0, 1/11)", "equivalent_wavevectors": 2, "frequency_cm-1": 14, "speed_km_per_s": 2.6, "lifetime_ps": 780, "percent_of_heat": 1.9}, {"branch": 2, "at": "q = (1/15, 0, 1/11)", "equivalent_wavevectors": 4, "frequency_cm-1": 17, "speed_km_per_s": 2.3, "lifetime_ps": 570, "percent_of_heat": 1.8}, {"branch": 3, "at": "q = (1/15, 0, 0)", "equivalent_wavevectors": 2, "frequency_cm-1": 23, "speed_km_per_s": 4.2, "lifetime_ps": 270, "percent_of_heat": 1.7}, {"branch": 3, "at": "q = (1/15, 1/7, 1/11)", "equivalent_wavevectors": 8, "frequency_cm-1": 39, "speed_km_per_s": 4.0, "lifetime_ps": 92, "percent_of_heat": 1.6}], "heat_capacity_weighted_anharmonic_linewidth_percent_of_frequency": 0.62, "cubic_forces_at_classical_thermal_displacements_percent_of_harmonic": 18, "four_phonon_percent_of_heat_carrying_phonons_scattering": 9, "tunnelling_percent_of_conductivity": 0}, "structure": {"cell": {"a": 4.134, "b": 8.298, "c": 5.859}, "sites": [["Zn", "2a", 0, 0.1342, 0], ["Be", "2a", 0, 0.6169, 0.0014], ["Te", "2a", 0, 0.3887, 0.2672], ["Te", "2a", 0, 0.8625, 0.229]], "relaxed_in": "r²SCAN+rVV10", "starting_structure": "a calculated one from the Alexandria database"}, "ground_state": {"method": "r²SCAN+rVV10", "program": "dft", "energy_above_hull_meV_per_atom": 13, "magnetic_order": "none"}, "notes_on_the_results": {"notes": ["The conductivity would be 12% higher without four-phonon scattering, and 1% lower in the relaxation-time approximation.", "Our own correction for the longest sound waves, which phono3py's mesh samples poorly, gives 13% of the conductivity.", "By the fitted force constants, the lowest optical mode at Γ is 54 cm⁻¹, moving the atoms mostly along a, with 60% of its kinetic energy on Te (57% on Te2) and 40% on Zn; and the lowest mode of the waves that double the cell, at q = (0, 1/2, 0), is 37 cm⁻¹, moving the atoms mostly along a, with 82% of its kinetic energy on Te (58% on Te1 and 24% on Te2) and 14% on Zn. Under 40 cm⁻¹ the fit can be off by tens of cm⁻¹, and can hide a weak instability.", "A separate calculation of its harmonic spectrum, by frozen waves, found no imaginary mode at its own wavevectors."]}, "run_times": {"this_property": ["Drawing of randomly displaced supercells: 1 s on 4 vCPUs (AMD EPYC).", "r²SCAN+rVV10 single point, 136 runs: from 7 s (32 atoms, 2×2×2 k-mesh) to 27 s (40 atoms, 3×3×3 k-mesh) on 16 vCPUs, summing to 26 min.", "r²SCAN+rVV10 single point, 46 runs: from 15 s (32 atoms, 6 k-points) to 26 s (24 atoms, 12 k-points) on 4 vCPUs (AMD EPYC), summing to 16 min.", "r²SCAN DFPT permittivity and Born charges with their ground state (8 atoms, 80 k-points, 350-point k-mesh for the density and further k-points of its own for the field's response): 47 s on 16 vCPUs (AMD EPYC).", "phono3py and FourPhonon, phonon Boltzmann transport with three-phonon scattering and randomly sampled four-phonon processes, after a fit of force constants to given forces (8 atoms, 1,155 three-phonon q-points): 2.4 min on 16 vCPUs (AMD EPYC).", "Together these used 8.8 vCPU-hours."]}}